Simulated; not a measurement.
{"property": "binding energies and charge levels of a defect pair", "host": "monoclinic ZrO₂", "formula": "ZrO2", "space_group": "P2_1/c", "defect": "C on a site of O next to Mg on a site of Zr", "symbol": "C_O–Mg_Zr", "method": "The defects' values and the gaps are calculated by DFT, and not measured. The main ones are the hybrid HSE06's, with PBE0's and r²SCAN's beside them where those were obtained. The program is the DFT code, a plane-wave PAW code, at 420 eV, with one mean-value k-point in each supercell. In every functional the cell is held at r²SCAN's lattice, and the host's sites and the distances between them are r²SCAN's. At each charge r²SCAN relaxed many starts in the small cell (sites, bonds made or broken, spins and random moves), and the best of those in the main cell. HSE06 then relaxed the best few at the charges that might be stable, with further starts where a carrier might settle on one atom. PBE0, whose gap is wider, relaxed HSE06's lowest states again. Charged cells have Kumagai and Oba's correction (Phys. Rev. B 89, 195205), by our own code, with the static permittivity. Band edges are the perfect crystal's in the same functional, a hybrid's from a coarse mesh plus r²SCAN's change to a fine one, and they aren't shifted to the measured gap. As a check of the size, r²SCAN's lowest structures were relaxed again in the large cell. There is no spin–orbit coupling, dispersion term or vibrational energy. Each run's spin is collinear and fixed. Open shells with no net spin were tried only on dangling bonds in a covalent crystal, or where some moments had turned over by themselves. Holes on separate anions were mostly tried only with parallel spins, so their net spin is undecided.", "known_error": "Against 60 measured levels of pairs, most of them in Si and none a deep one in an oxide, this method's HSE06 missed by 0.09 eV on average and by at most 0.42, so close levels or spins may be in the wrong order, and 14 of the 60 came out metastable or at or beyond a band's edge. Against 18 measured binding energies HSE06 missed by 0.21 eV on average and by at most 0.74, nearly always binding too strongly. Other functionals' values weren't checked against measurements. Levels in wide-gap oxides and nitrides are probably less sure, since they move with the share of exact exchange. The large cell moved about 95% of r²SCAN's levels and bindings by 0.09 eV or less, though it tends to move a layered host's further. Searching 61 defects again, with three times the random moves, found a lower state in HSE06 for 5 of them, by 0.2 to 0.5 eV, and at 7 of 183 stable charges.", "definitions": "The two parts are nearest neighbours of their kinds of site, and an interstitial lies beside its partner or on an atom beside it. A binding energy is the separate parts' energy less the pair's, so it's positive where they attract. At a fixed charge the parts share it in the cheapest way that their counted states allow, which may leave a hole (h⁺) or an electron (e⁻) to the crystal. At a given Fermi level each has its own stable charge, and electrons come and go at that level. A neutral defect is the lowest of its neutral state and its charged ones with their carriers given to the crystal, at the band's edge or self-trapped. Each charge has the lowest sites, shape and spin that were found for it, so a level may join states on unlike sites. Levels are thermodynamic. Stable charges, structures and unlabelled values are HSE06's. A level at or just beyond an edge is of a localised state, and may lie inside the real gap, above all where HSE06's is too narrow. Another functional's values are for the same charges, from its own valence band, and may lie outside its own gap. They're left out where no such state was obtained in it, or its lowest isn't counted. A state isn't counted if a carrier has over 30% of its weight spread on the far half of the atoms, so shallow, hydrogen-like levels are missing, and such a donor or acceptor shows as charged across the gap. Nor is one in which the host breaks down at an extreme charge, by joining its anions with more holes than the parts bring or by further atoms leaving their sites, though most that have a milder charge's shape do count, as do most pairs with v_O at +2. Such states weren't searched in full. A state's energy is its cell's less the perfect cell's, with its electrons exchanged at the valence band's top and no reservoir for its atoms. Its nearest atoms are in Å from its middle. An atom's moment is the spin in its share of the cell, which can be a neighbour's dangling bond's. A small v is a vacancy.", "notes_with_values_in_HSE06_unless_they_name_another_method": ["Some of these results are doubtful; see the notes after them."], "band_gap_eV": {"HSE06": 5.21, "PBE0": 5.97, "r2SCAN": 4.16}, "binding_energies": {"at_fixed_charge": [{"reaction": "C_O(+6) + Mg_Zr(0) → C_O–Mg_Zr(+6)", "binding_eV": {"HSE06": 1.64, "PBE0": 1.65}}, {"reaction": "C_O(+6) + Mg_Zr(-2) → C_O–Mg_Zr(+4)", "binding_eV": {"HSE06": 3.5, "PBE0": 3.52, "r2SCAN": 3.35, "r2SCAN_in_the_large_cell": 3.43}}, {"reaction": "C_O(+4) + Mg_Zr(-2) → C_O–Mg_Zr(+2)", "binding_eV": {"HSE06": 3.27, "PBE0": 3.27, "r2SCAN": 3.16, "r2SCAN_in_the_large_cell": 3.19}}, {"reaction": "C_O(+2) + Mg_Zr(-2) → C_O–Mg_Zr(0)", "binding_eV": {"HSE06": 1.76, "PBE0": 1.77, "r2SCAN": 1.78, "r2SCAN_in_the_large_cell": 1.76}}, {"reaction": "C_O(0) + Mg_Zr(-2) → C_O–Mg_Zr(-2)", "binding_eV": {"HSE06": 0.38, "PBE0": 0.39, "r2SCAN": 0.49, "r2SCAN_in_the_large_cell": 0.5}}, {"reaction": "C_O(-2) + Mg_Zr(-2) → C_O–Mg_Zr(-4)", "binding_eV": {"HSE06": -1.26, "PBE0": -1.27, "r2SCAN": -1.27, "r2SCAN_in_the_large_cell": -1.29}}], "by_fermi_level_in_HSE06": [{"fermi_level": "the host's own trapped hole's", "reaction": "C_O(+6) + Mg_Zr(+2) + 2 e⁻ → C_O–Mg_Zr(+6)", "doubt": "Undecided, since in HSE06 it would move by -1.0 eV with the rearranged states that aren't counted.", "binding_eV": {"HSE06": 1.1}}, {"fermi_level": "mid-gap", "reaction": "C_O(+3) + Mg_Zr(-2) → C_O–Mg_Zr(+2) + e⁻", "binding_eV": {"HSE06": 3.26}}, {"fermi_level": "the conduction band's bottom", "reaction": "C_O(-2) + Mg_Zr(-2) → C_O–Mg_Zr(-4)", "binding_eV": {"HSE06": -1.26}}], "between_neutral_defects_in_HSE06": {"binding_eV": {"HSE06": 4.93}, "with_their_carriers_in_the_crystal": []}, "further_apart_in_r2SCAN": {"charge": -4, "about": "Some pairings beyond nearest neighbours, on the nearest pair's kinds of site, each relaxed once at its spin, with no search. A negative energy means that it's bound more strongly.", "pairings": [{"sites_apart_Å": 3.88, "energy_above_the_nearest_pair_eV": {"r2SCAN": -0.7}}, {"sites_apart_Å": 4.05, "energy_above_the_nearest_pair_eV": {"r2SCAN": -0.59}}, {"sites_apart_Å": 4.27, "energy_above_the_nearest_pair_eV": {"r2SCAN": -0.71}}, {"sites_apart_Å": 4.4, "energy_above_the_nearest_pair_eV": {"r2SCAN": -0.77}}, {"sites_apart_Å": 4.47, "energy_above_the_nearest_pair_eV": {"r2SCAN": -0.66}}, {"sites_apart_Å": 4.52, "energy_above_the_nearest_pair_eV": {"r2SCAN": -0.56}}, {"sites_apart_Å": 4.63, "energy_above_the_nearest_pair_eV": {"r2SCAN": -0.7}}, {"sites_apart_Å": 4.94, "energy_above_the_nearest_pair_eV": {"r2SCAN": -0.74}}]}}, "stable_charges_in_HSE06": [6, 4, 2, 0, -2, -4], "charge_transition_levels": [{"transition": "(+6/+4)", "above_valence_band_eV": {"HSE06": 0.43, "PBE0": 0.81}, "below_conduction_band_in_HSE06_eV": 4.78}, {"transition": "(+4/+2)", "above_valence_band_eV": {"HSE06": 2.59, "PBE0": 2.96, "r2SCAN": 1.7, "r2SCAN_in_the_large_cell": 1.75}, "below_conduction_band_in_HSE06_eV": 2.62}, {"transition": "(+2/0)", "above_valence_band_eV": {"HSE06": 3.57, "PBE0": 3.95, "r2SCAN": 2.71, "r2SCAN_in_the_large_cell": 2.71}, "below_conduction_band_in_HSE06_eV": 1.64}, {"transition": "(0/-2)", "above_valence_band_eV": {"HSE06": 3.63, "PBE0": 4.03, "r2SCAN": 2.91, "r2SCAN_in_the_large_cell": 2.91}, "below_conduction_band_in_HSE06_eV": 1.57}, {"transition": "(-2/-4)", "above_valence_band_eV": {"HSE06": 3.72, "PBE0": 4.12, "r2SCAN": 2.99, "r2SCAN_in_the_large_cell": 3.02}, "below_conduction_band_in_HSE06_eV": 1.48}], "levels_of_metastable_charges_between": [{"transition": "(+6/+5)", "above_valence_band_eV": {"HSE06": 1.16}, "below_conduction_band_in_HSE06_eV": 4.05}, {"transition": "(+4/+3)", "above_valence_band_eV": {"HSE06": 3.22, "r2SCAN": 2.33}, "below_conduction_band_in_HSE06_eV": 1.99}, {"transition": "(+3/+2)", "above_valence_band_eV": {"HSE06": 1.96, "r2SCAN": 1.08}, "below_conduction_band_in_HSE06_eV": 3.25}, {"transition": "(+2/+1)", "above_valence_band_eV": {"HSE06": 3.59, "PBE0": 3.98, "r2SCAN": 2.78, "r2SCAN_in_the_large_cell": 2.77}, "below_conduction_band_in_HSE06_eV": 1.61}, {"transition": "(+1/0)", "above_valence_band_eV": {"HSE06": 3.55, "PBE0": 3.93, "r2SCAN": 2.65, "r2SCAN_in_the_large_cell": 2.66}, "below_conduction_band_in_HSE06_eV": 1.66}, {"transition": "(0/-1)", "above_valence_band_eV": {"HSE06": 3.73, "r2SCAN": 2.98}, "below_conduction_band_in_HSE06_eV": 1.47}, {"transition": "(-1/-2)", "above_valence_band_eV": {"HSE06": 3.54, "r2SCAN": 2.84}, "below_conduction_band_in_HSE06_eV": 1.67}, {"transition": "(-2/-3)", "above_valence_band_eV": {"HSE06": 3.98, "r2SCAN": 3.18}, "below_conduction_band_in_HSE06_eV": 1.23}, {"transition": "(-3/-4)", "above_valence_band_eV": {"HSE06": 3.47, "r2SCAN": 2.81}, "below_conduction_band_in_HSE06_eV": 1.74}], "parts_alone": {"C_O": {"stable_charges_in_HSE06": [6, 4, 3, -2], "charge_transition_levels": [{"transition": "(+6/+4)", "above_valence_band_eV": {"HSE06": 2.47, "PBE0": 2.84, "r2SCAN": 1.6, "r2SCAN_in_the_large_cell": 1.63}, "below_conduction_band_in_HSE06_eV": 2.73}, {"transition": "(+4/+3)", "above_valence_band_eV": {"HSE06": 2.59, "PBE0": 2.96, "r2SCAN": 1.79, "r2SCAN_in_the_large_cell": 1.76}, "below_conduction_band_in_HSE06_eV": 2.61}, {"transition": "(+3/-2)", "above_valence_band_eV": {"HSE06": 2.95, "PBE0": 3.34, "r2SCAN": 2.2, "r2SCAN_in_the_large_cell": 2.21}, "below_conduction_band_in_HSE06_eV": 2.26}], "levels_of_metastable_charges_between": [{"transition": "(+6/+5)", "above_valence_band_eV": {"HSE06": 3.04, "PBE0": 3.4, "r2SCAN": 2.19, "r2SCAN_in_the_large_cell": 2.17}, "below_conduction_band_in_HSE06_eV": 2.17}, {"transition": "(+5/+4)", "above_valence_band_eV": {"HSE06": 1.91, "PBE0": 2.28, "r2SCAN": 1.02, "r2SCAN_in_the_large_cell": 1.08}, "below_conduction_band_in_HSE06_eV": 3.3}, {"transition": "(+3/+2)", "above_valence_band_eV": {"HSE06": 3.04, "PBE0": 3.44, "r2SCAN": 2.27, "r2SCAN_in_the_large_cell": 2.24}, "below_conduction_band_in_HSE06_eV": 2.17}, {"transition": "(+2/+1)", "above_valence_band_eV": {"HSE06": 2.88, "PBE0": 3.27, "r2SCAN": 2.08, "r2SCAN_in_the_large_cell": 2.09}, "below_conduction_band_in_HSE06_eV": 2.32}, {"transition": "(+1/0)", "above_valence_band_eV": {"HSE06": 3.0, "PBE0": 3.4, "r2SCAN": 2.45, "r2SCAN_in_the_large_cell": 2.46}, "below_conduction_band_in_HSE06_eV": 2.2}, {"transition": "(0/-1)", "above_valence_band_eV": {"HSE06": 3.06, "PBE0": 3.43, "r2SCAN": 2.12, "r2SCAN_in_the_large_cell": 2.12}, "below_conduction_band_in_HSE06_eV": 2.15}, {"transition": "(-1/-2)", "above_valence_band_eV": {"HSE06": 2.76, "PBE0": 3.15, "r2SCAN": 2.1, "r2SCAN_in_the_large_cell": 2.12}, "below_conduction_band_in_HSE06_eV": 2.45}]}, "Mg_Zr": {"stable_charges_in_HSE06": [2, 1, 0, -2], "charge_transition_levels": [{"transition": "(+2/+1)", "above_valence_band_eV": {"HSE06": 0.23, "PBE0": 0.61}, "below_conduction_band_in_HSE06_eV": 4.98}, {"transition": "(+1/0)", "above_valence_band_eV": {"HSE06": 0.66, "PBE0": 1.04}, "below_conduction_band_in_HSE06_eV": 4.55}, {"transition": "(0/-2)", "above_valence_band_eV": {"HSE06": 1.36, "PBE0": 1.74, "r2SCAN": 0.57, "r2SCAN_in_the_large_cell": 0.57}, "below_conduction_band_in_HSE06_eV": 3.85}], "levels_of_metastable_charges_between": [{"transition": "(0/-1)", "above_valence_band_eV": {"HSE06": 1.71, "PBE0": 2.09, "r2SCAN": 0.77, "r2SCAN_in_the_large_cell": 0.79}, "below_conduction_band_in_HSE06_eV": 3.5}, {"transition": "(-1/-2)", "above_valence_band_eV": {"HSE06": 1.0, "PBE0": 1.39, "r2SCAN": 0.36, "r2SCAN_in_the_large_cell": 0.35}, "below_conduction_band_in_HSE06_eV": 4.2}]}}, "states": [{"method": "HSE06", "charge": 6, "stable_for_fermi_levels_eV": [0.0, 0.43], "net_spin_μB": 0, "structure": "One O lies between the sites, with 1 C at 1.26 Å, 1 Mg at 2.03 Å, 4 O at 2.23 to 2.79 Å and 1 Zr at 2.83 Å. One C lies between the sites, with 3 O at 1.26 to 1.28 Å and 1 Zr at 2.63 Å. One Mg lies 0.63 Å from a 7-fold site of Zr, with 5 O at 1.96 to 2.07 Å. A 3-fold site of O is empty, 1.12 Å from the O, 1.89 Å from the C and 2.50 Å from the Mg. A 3-fold site of O is empty, 1.76 Å from the O, 2.13 Å from the C and 2.59 Å from the Mg. The two empty sites are 2.85 Å apart. Of the host's other atoms, these have drawn together: O–O from 2.80 to 1.44 Å.", "energy_eV": {"HSE06": 2573.785}, "of_which_Kumagai_Oba_correction_eV": 1.891, "nearest_atoms": ["O 0.27 -0.30 0.03", "C 0.53 0.24 -1.08", "Mg -1.65 0.22 0.44", "O 0.48 -0.41 -2.18", "O 0.97 1.44 -1.20", "O -2.55 -1.08 1.60", "O -1.78 1.66 -0.94", "O -2.16 1.68 1.75", "O -2.17 -1.01 -1.14", "Zr 2.02 -2.52 0.15", "O 2.74 1.68 1.61", "Zr -0.78 -2.24 -2.12", "Zr 2.04 2.99 0.07", "O 1.05 -3.00 -1.66", "Zr 1.56 0.55 2.93", "Zr 2.63 0.57 -2.62", "O 0.61 -3.80 0.88", "O 0.30 2.06 3.33", "O 3.00 -0.88 -1.11", "O 0.21 3.73 -0.26", "O 2.48 -1.00 1.55", "O -1.71 -3.61 -0.87", "O -4.44 1.21 0.84", "O -0.34 -0.54 3.38"], "next_state_found": {"method": "HSE06", "higher_by_eV": {"HSE06": 1.18}, "net_spin_μB": 0, "structure": "One O lies between the sites, with 1 C at 1.28 Å, 5 O at 2.18 to 2.65 Å and 3 Zr at 2.41 to 2.63 Å. One C lies between the sites, with 3 O at 1.26 to 1.29 Å and 2 Zr at 2.59 to 2.78 Å. One Mg lies 0.54 Å from a 7-fold site of Zr, with 5 O at 1.95 to 2.14 Å. A 4-fold site of O is empty, 2.48 Å from the O, 2.72 Å from the C and 2.49 Å from the Mg. A 3-fold site of O is empty, 1.06 Å from the O, 2.19 Å from the C and 4.12 Å from the Mg. The two empty sites are 3.01 Å apart. Of the host's other atoms, these have drawn together: O–O from 2.80 to 1.45 Å. Of the host's other atoms, these have drawn apart: O–Zr from 2.16 to 2.91 Å."}}, {"method": "HSE06", "charge": 5, "stable_for_fermi_levels_eV": null, "net_spin_μB": 1, "structure": "One O lies between the sites, with 1 C at 1.26 Å, 1 Mg at 2.15 Å, 4 O at 2.22 to 2.63 Å and 1 Zr at 2.28 Å. One C lies between the sites, with 3 O at 1.26 to 1.28 Å and 1 Zr at 2.83 Å. One Mg lies between the sites, with 6 O at 1.95 to 2.28 Å. A 3-fold site of O is empty, 1.18 Å from the O, 2.29 Å from the C and 2.09 Å from the Mg. A 7-fold site of Zr is empty, 1.29 Å from the O, 1.23 Å from the C and 1.54 Å from the Mg. A 3-fold site of O is empty, 1.54 Å from the O, 1.65 Å from the C and 3.39 Å from the Mg. Of the host's other atoms, these have drawn apart: Zr–O from 2.15 to 3.05 Å. Its largest moments, in μB, are 0.83 on O.", "energy_eV": {"HSE06": 2574.94}, "of_which_Kumagai_Oba_correction_eV": 1.247}, {"method": "HSE06", "charge": 4, "stable_for_fermi_levels_eV": [0.43, 2.59], "net_spin_μB": 0, "structure": "One C lies between the sites, with 3 O at 1.25 to 1.30 Å and 2 Zr at 2.63 to 2.69 Å. One Mg lies 0.65 Å from a 7-fold site of Zr, with 5 O at 1.95 to 2.07 Å. A 3-fold site of O is empty, 1.99 Å from the C and 2.57 Å from the Mg. Those two atoms are 2.61 Å apart. Of the host's other atoms, these have drawn apart: O–Zr from 2.26 to 3.00 Å and Zr–O from 2.05 to 3.19 Å.", "energy_eV": {"HSE06": 2574.64}, "of_which_Kumagai_Oba_correction_eV": 0.806, "nearest_atoms": ["C -1.17 -0.29 0.45", "Mg 1.27 0.57 0.78", "O -0.67 -1.05 1.31", "O -0.61 0.76 0.04", "O -2.29 -0.64 -0.12", "O 1.43 1.95 2.14", "O 2.05 -0.78 -0.44", "O 1.84 2.02 -0.56", "O 1.79 -0.69 2.34", "Zr 1.25 -1.94 -2.02", "Zr -1.97 0.96 -1.79", "O 0.21 -0.87 -3.53", "Zr -2.39 -2.48 1.24", "O -0.62 -2.80 -2.15", "O -0.59 2.24 -2.27", "O -3.36 -0.74 2.31", "O 4.04 1.44 0.40", "O -2.56 -0.64 -2.90", "Zr 2.94 3.05 1.11"], "next_state_found": {"method": "HSE06", "higher_by_eV": {"HSE06": 0.36}, "net_spin_μB": 0, "structure": "One C lies between the sites, with 3 O at 1.26 to 1.29 Å and 2 Zr at 2.52 to 2.85 Å. One Mg lies 0.31 Å from a 7-fold site of Zr, with 6 O at 1.99 to 2.36 Å. A 3-fold site of O is empty, 2.45 Å from the C and 4.83 Å from the Mg. Those two atoms are 2.88 Å apart."}}, {"method": "HSE06", "charge": 3, "stable_for_fermi_levels_eV": null, "net_spin_μB": 1, "structure": "One C lies between the sites, with 3 O at 1.33 to 1.40 Å, 1 Mg at 2.59 Å and 2 Zr at 2.64 to 2.73 Å. One Mg lies 0.45 Å from a 7-fold site of Zr, with 6 O at 1.98 to 2.33 Å and 1 C at 2.59 Å. A 3-fold site of O is empty, 2.49 Å from the C and 2.46 Å from the Mg. Those two atoms are 2.59 Å apart. Of the host's other atoms, these have drawn apart: O–Zr from 2.26 to 3.02 Å and Zr–O from 2.05 to 2.71 Å. Its largest moments, in μB, are 0.58 on C, 0.10 on O and 0.10 on O.", "energy_eV": {"HSE06": 2577.858}, "of_which_Kumagai_Oba_correction_eV": 0.263}, {"method": "HSE06", "charge": 2, "stable_for_fermi_levels_eV": [2.59, 3.57], "net_spin_μB": 0, "structure": "One C lies between the sites, with 2 O at 1.29 to 1.32 Å, 1 Mg at 2.38 Å and 2 Zr at 2.43 to 2.64 Å. One Mg lies 0.58 Å from a 7-fold site of Zr, with 6 O at 1.97 to 2.53 Å and 1 C at 2.38 Å. A 3-fold site of O is empty, 1.24 Å from the C and 2.52 Å from the Mg. Those two atoms are 2.38 Å apart. Of the host's other atoms, these have drawn apart: Zr–O from 2.05 to 2.76 Å.", "energy_eV": {"HSE06": 2579.819}, "of_which_Kumagai_Oba_correction_eV": 0.064, "nearest_atoms": ["C -0.82 -0.15 -0.44", "Mg 1.27 0.94 -0.11", "O -0.92 1.11 -0.20", "O -0.30 -0.32 -1.64", "O 1.51 2.30 1.30", "O 1.90 2.34 -1.40", "O 2.30 -0.41 -1.24", "O 1.73 -0.35 1.45", "Zr -2.31 -1.95 0.22", "O -2.95 -0.42 -1.17", "Zr 0.36 -1.48 2.55", "O -1.37 -2.48 2.04", "Zr -1.85 1.18 -2.47", "O -0.88 0.04 3.14", "O -0.97 -3.30 -0.50", "O 1.38 -3.00 1.24", "O -3.29 -0.34 1.47"], "next_state_found": {"method": "HSE06", "higher_by_eV": {"HSE06": 0.22}, "net_spin_μB": 0, "structure": "One C lies between the sites, with 2 O at 1.28 to 1.30 Å, 1 Zr at 2.30 Å and 1 Mg at 2.34 Å. One Mg lies 0.71 Å from a 7-fold site of Zr, with 5 O at 1.95 to 2.36 Å and 1 C at 2.34 Å. A 3-fold site of O is empty, 1.57 Å from the C and 2.65 Å from the Mg. Those two atoms are 2.34 Å apart."}}, {"method": "HSE06", "charge": 1, "stable_for_fermi_levels_eV": null, "net_spin_μB": 1, "structure": "One C lies between the sites, with 2 O at 1.35 to 1.39 Å, 1 Mg at 2.10 Å and 1 Zr at 2.36 Å. One Mg lies 0.71 Å from a 7-fold site of Zr, with 4 O at 1.95 to 2.05 Å and 1 C at 2.10 Å. A 3-fold site of O is empty, 1.57 Å from the C and 2.60 Å from the Mg. Those two atoms are 2.10 Å apart. Its largest moments, in μB, are 0.52 on C, 0.11 on O and 0.10 on Zr.", "energy_eV": {"HSE06": 2583.412}, "of_which_Kumagai_Oba_correction_eV": -0.06}, {"method": "HSE06", "charge": 0, "stable_for_fermi_levels_eV": [3.57, 3.63], "net_spin_μB": 2, "structure": "One C lies between the sites, with 1 O at 1.31 Å, 3 Zr at 2.36 to 2.71 Å and 1 Mg at 2.40 Å. One Mg lies 0.32 Å from a 7-fold site of Zr, with 6 O at 2.00 to 2.34 Å and 1 C at 2.40 Å. A 3-fold site of O is empty, 1.13 Å from the C and 2.35 Å from the Mg. Those two atoms are 2.40 Å apart. Its largest moments, in μB, are 1.17 on C, 0.29 on O, 0.10 on Zr and 0.10 on Zr.", "energy_eV": {"HSE06": 2586.961}, "of_which_Kumagai_Oba_correction_eV": 0, "nearest_atoms": ["C -0.55 0.79 -0.13", "Mg 0.72 -0.87 1.05", "O -0.58 0.85 1.17", "O 1.33 -2.14 2.46", "O -1.11 -1.74 0.62", "O 1.74 -2.19 -0.23", "Zr -1.94 -1.05 -1.14", "Zr 1.08 1.65 -1.62", "O 2.13 0.53 -0.05", "O 1.67 0.50 2.69", "O 0.15 0.75 -3.30", "O -3.14 0.54 0.05", "Zr -2.41 2.08 1.36", "O -0.64 -2.38 -1.97", "O -0.63 2.82 -2.01", "O -1.15 3.56 0.69", "O -2.59 0.46 -2.56"], "next_state_found": {"method": "HSE06", "higher_by_eV": {"HSE06": 0.21}, "net_spin_μB": 0, "structure": "One C lies 0.83 Å from a 3-fold site of O, with 1 O at 1.29 Å, 2 Zr at 2.27 to 2.33 Å and 1 Mg at 2.48 Å. One Mg lies 0.34 Å from a 7-fold site of Zr, with 6 O at 1.98 to 2.32 Å and 1 C at 2.48 Å. Those two atoms are 2.48 Å apart. Of the host's other atoms, these have drawn apart: Zr–O from 2.16 to 3.10 Å."}}, {"method": "HSE06", "charge": -1, "stable_for_fermi_levels_eV": null, "net_spin_μB": 1, "structure": "One Mg lies on a 7-fold site of Zr, with 6 O at 2.03 to 2.44 Å and 1 C at 2.50 Å. One C lies between the sites, with 1 O at 1.39 Å, 3 Zr at 2.27 to 2.61 Å and 1 Mg at 2.50 Å. A 3-fold site of O is empty, 2.30 Å from the Mg and 1.39 Å from the C. Those two atoms are 2.50 Å apart. Its largest moments, in μB, are 0.59 on C, 0.14 on O and 0.10 on Zr.", "energy_eV": {"HSE06": 2590.694}, "of_which_Kumagai_Oba_correction_eV": 0.189}, {"method": "HSE06", "charge": -2, "stable_for_fermi_levels_eV": [3.63, 3.72], "net_spin_μB": 0, "structure": "One C lies between the sites, with 1 O at 1.51 Å and 3 Zr at 2.16 to 2.32 Å. One Mg lies on a 7-fold site of Zr, with 6 O at 2.04 to 2.36 Å. A 3-fold site of O is empty, 1.39 Å from the C and 2.32 Å from the Mg. Those two atoms are 3.50 Å apart.", "energy_eV": {"HSE06": 2594.229}, "of_which_Kumagai_Oba_correction_eV": 0.529, "nearest_atoms": ["C -0.11 0.11 -1.59", "Mg 0.44 -0.42 1.83", "O -0.05 1.11 -2.72", "Zr -1.94 -0.77 -0.65", "O -1.28 -1.35 1.23", "O 1.13 -1.85 3.14", "O -0.74 1.20 2.37", "Zr 0.96 1.88 -0.95", "O 1.87 0.76 0.67", "O 1.62 0.75 3.39", "Zr 1.22 -0.41 -3.43", "O 1.55 -1.98 0.45", "O 2.55 0.77 -1.97", "O -0.95 -2.50 -1.20", "O -2.82 0.75 -1.95", "O -0.89 2.94 -1.22", "O -0.42 -1.55 -3.92", "O 2.01 -1.91 -2.15", "O -3.15 0.78 0.67"], "next_state_found": {"method": "HSE06", "higher_by_eV": {"HSE06": 0.28}, "net_spin_μB": 0, "structure": "One Mg lies on a 7-fold site of Zr, with 6 O at 2.04 to 2.44 Å and 1 C at 2.35 Å. One C lies between the sites, with 1 O at 1.53 Å, 3 Zr at 2.22 to 2.38 Å and 1 Mg at 2.35 Å. A 3-fold site of O is empty, 2.30 Å from the Mg and 1.20 Å from the C. Those two atoms are 2.35 Å apart."}}, {"method": "HSE06", "charge": -3, "stable_for_fermi_levels_eV": null, "net_spin_μB": 1, "structure": "One C lies on a 4-fold site of O, with 3 Zr at 2.14 to 2.20 Å, 1 Mg at 2.30 Å and 2 O at 2.53 to 2.74 Å. One Mg lies on a 7-fold site of Zr, with 6 O at 2.06 to 2.67 Å and 1 C at 2.30 Å. Those two atoms are 2.30 Å apart. Its largest moments, in μB, are 0.69 on C.", "energy_eV": {"HSE06": 2598.206}, "of_which_Kumagai_Oba_correction_eV": 1.074}, {"method": "HSE06", "charge": -4, "stable_for_fermi_levels_eV": [3.72, 5.21], "net_spin_μB": 0, "structure": "One C lies on a 4-fold site of O, with 3 Zr at 2.08 to 2.12 Å, 1 Mg at 2.21 Å and 1 O at 2.65 Å. One Mg lies on a 7-fold site of Zr, with 5 O at 2.04 to 2.35 Å and 1 C at 2.21 Å. Those two atoms are 2.21 Å apart.", "energy_eV": {"HSE06": 2601.678}, "of_which_Kumagai_Oba_correction_eV": 1.731, "nearest_atoms": ["C -0.38 -0.69 -0.78", "Mg 0.38 0.69 0.78", "O 2.09 -0.39 1.05", "Zr -1.87 -1.75 0.21", "Zr 0.63 -2.14 -1.86", "O 1.46 2.28 -0.06", "Zr -1.46 0.31 -2.31", "O 1.09 1.45 2.65", "O -1.31 1.90 1.70", "O -0.88 -0.86 2.02", "O -2.87 -1.08 -1.61", "O -1.01 2.05 -1.12", "O 0.08 -0.79 -3.48", "O -0.86 -3.47 -0.94"], "next_state_found": {"method": "HSE06", "higher_by_eV": {"HSE06": 0.28}, "net_spin_μB": 0, "structure": "One C lies on a 4-fold site of O, with 3 Zr at 2.06 to 2.11 Å and 1 Mg at 2.22 Å. One Mg lies on a 7-fold site of Zr, with 5 O at 2.03 to 2.37 Å and 1 C at 2.22 Å. Those two atoms are 2.22 Å apart."}}], "search": {"charges_tried": [-6, -5, -4, -3, -2, -1, 0, 1, 2, 3, 4, 5, 6, 7, 8], "r2SCAN_relaxations_in_the_small_cell": 942, "r2SCAN_relaxations_in_the_main_cell": 102, "HSE06_relaxations": 43}, "host_crystal": {"lattice": "relaxed in r²SCAN", "primitive_cell_Å": ["5.1540 0.0000 -0.0098", "0.0000 5.2256 0.0000", "-0.8618 0.0000 5.2606"], "atoms_Å": ["Zr 0.9036 0.2201 1.5249", "Zr 3.3885 5.0055 3.7259", "Zr 3.8195 2.8328 1.0956", "Zr 0.4727 2.3927 4.1552", "O -0.1904 3.8812 2.7459", "O 4.4826 1.3444 2.5049", "O 4.0516 1.2684 5.1352", "O 0.2405 3.9572 0.1156", "O 1.6574 0.8734 3.4432", "O 2.6348 4.3522 1.8076", "O 2.2039 3.4861 4.4379", "O 2.0883 1.7394 0.8129"], "static_permittivity_in_r2SCAN_xx_yy_zz": [22.5, 21.0, 16.8], "supercells": {"small": {"atoms": 72, "nearest_image_Å": 9.6}, "main": {"atoms": 144, "nearest_image_Å": 12.5, "matrix": [[-1, -2, -1], [1, -2, 1], [-2, 1, 1]], "k_point": [0.23, -0.23, 0.208]}, "large": {"atoms": 288, "nearest_image_Å": 16}}}, "notes_on_the_results": {"notes_with_values_in_HSE06_unless_they_name_another_method": ["C_O–Mg_Zr(+6) has more of the host's atoms off their sites than at -4, so its further carriers may be held by the rearranged host as much as by the defect.", "C_O–Mg_Zr(+6) fits a point charge poorly, so its correction may be off by 0.3 eV, by a rough estimate.", "C_O(+6) has a charge correction of 2.8 eV, so its energy is less sure.", "C_O(+6) fits a point charge poorly, so its correction may be off by 0.2 eV, by a rough estimate.", "C_O(+4) has more of the host's atoms off their sites than at -2, so its further carriers may be held by the rearranged host as much as by the defect.", "C_O(+2) has another spin within 0.1 eV, so its spin is undecided.", "Mg_Zr(+2) has more bonds between the host's anions than at -2, so its further holes may be held by the rearranged host as much as by the defect.", "Mg_Zr(+1) has more bonds between the host's anions than at -2, so its further holes may be held by the rearranged host as much as by the defect.", "Mg_Zr(+1) has a state in which atoms of the host have joined or left their sites to take the further holes, which isn't counted. It would lie under the less positive charges for a Fermi level below 0.91 eV. The state that is given lies 0.25 eV above it.", "Mg_Zr(+2) has a state in which atoms of the host have joined or left their sites to take the further holes, which isn't counted. It would lie under the less positive charges for a Fermi level below 0.95 eV. The state that is given lies 1.01 eV above it.", "In HSE06 the host traps a hole by itself, 0.17 eV from the band's edge, so a further one that a defect holds no more than 0.05 eV deeper isn't counted."]}, "run_times": ["search of many r²SCAN relaxations, four at a time, in the small cell, 19 runs (72 atoms): 523 to 2,904 s each on 16 vCPUs (AMD EPYC, Intel Xeon).", "r²SCAN relaxation, in the main cell, 111 runs: 39 to 471 s each on 8 vCPUs (AMD EPYC, Intel Xeon).", "HSE06 band edges, in the primitive cell (12 atoms): 15 s on 32 vCPUs (AMD EPYC).", "r²SCAN band edges, in the primitive cell, 2 runs (12 atoms): 4 to 33 s each on 32 vCPUs (AMD EPYC).", "HSE06 relaxation, in the main cell, 44 runs: 7 to 30 s each on one H100.", "r²SCAN relaxation, in the large cell, 8 runs: 4 to 11 s each on one H100.", "PBE0 relaxation, in the main cell, 8 runs: 6 to 10 s each on one H100.", "PBE0 band edges, in the primitive cell (12 atoms): 13 s on 32 vCPUs (AMD EPYC)."]}